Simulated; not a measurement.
{"formula": "KPdAsS4", "space_group": "I4/mcm", "property": "effective masses", "method": {"name": "r²SCAN+rVV10 without spin–orbit coupling or phonons, as the bare bands' conductivity masses, averaged over each edge's carriers at 300 K", "program": "The DFT code and BoltzTraP2 26.3.1", "known_error": "In our tests against HSE06 with spin–orbit coupling, r²SCAN's mean masses were 8% off for the electrons of 12 semiconductors and 13% off for the holes of nine, which were mostly too light."}, "notes": ["A carrier's mass is the harmonic mean over directions.", "The distance to the next band is the least at one k-point, among the states within 0.1 eV of the edge.", "Coordinates of k are in the reciprocal axes of the conventional cell.", "The remaining notes are on the crystal's structure and ground state.", "The gap in r²SCAN+rVV10 is typically 20 to 30% too narrow, by our tests."], "structure": {"cell": {"a": 7.71, "c": 12.617}, "sites": [["K", "4a", 0, 0, 0.25], ["Pd", "4d", 0, 0.5, 0], ["As", "4b", 0, 0.5, 0.25], ["S", "16l", 0.1485, 0.6485, 0.134]], "relaxed_in": "r²SCAN+rVV10", "starting_structure": "a calculated one, made by putting other elements into a structure from the Materials Project or the Crystallography Open Database and relaxing it with the learned potential PET-OMat"}, "values": {"electron_mass_mₑ": 0.64, "electron_masses_by_direction_mₑ": {"in the ab plane": 1.0, "along c": 0.37}, "electron_density_of_states_mass_mₑ": 1.4, "effective_density_of_conduction_states_at_300_K_per_cm3": 4e+19, "conduction_bottom_at": "zone-boundary point k = (0.5, 0.5, 0)", "distance_to_the_next_conduction_band_eV": 0.38, "hole_mass_mₑ": 2.1, "hole_masses_by_direction_mₑ": {"in the ab plane": 2.6, "along c": 1.5}, "hole_density_of_states_mass_mₑ": 2.0, "effective_density_of_valence_states_at_300_K_per_cm3": 7e+19, "valence_top_at": "zone-boundary point k = (0, 0, 1)", "distance_to_the_next_valence_band_eV": 0.19}, "ground_state": {"method": "r²SCAN+rVV10", "program": "dft", "energy_above_hull_meV_per_atom": 29, "magnetic_order": "none"}, "run_times": {"this_property": ["r²SCAN+rVV10 single point with band energies (14 atoms, 3×3×3 k-mesh, bands at 22 k-points): 16 s on 4 vCPUs (Intel Xeon).", "r²SCAN+rVV10 single point with band energies, 5 runs (14 atoms, 3×3×3 k-mesh): from 10 s (bands at 113 k-points) to 28 s (bands at 249 k-points) on 16 vCPUs (Intel Xeon), summing to 1.8 min.", "BoltzTraP2, band interpolation and Boltzmann transport (14 atoms, 6 bands, 476 irreducible k-points): 7 s on 4 vCPUs (AMD EPYC).", "Together these used 30 vCPU-minutes."]}}